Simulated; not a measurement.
{"film": "amorphous In–Ga–Zn oxide (In:Ga:Zn = 4:1:1)", "defect": "a proton", "series": "Protons in whole cells of amorphous In–Ga–Zn oxides, from film to film", "method": "Plane-wave PAW DFT in our DFT code, at the one k-point (¼, ¼, ¼) and at the film's own fixed lattice. r²SCAN found the structures, with the middle of a smooth cutoff at 330 eV in the searches and then at 540 eV. HSE06, DD-PBE0 and HISS are single points at those structures, at 510 eV. DD-PBE0 has 1/ε∞ = 0.257 of exact exchange, by the film's calculated ε∞, and HISS is a double range-separated hybrid. An even number of electrons was relaxed without spin, and then tested for a lower magnetic state in r²SCAN, but not in the hybrids. \"HSE06, relaxed\" has each structure converged again in HSE06. The search alone was at the k-point (½, ½, ½). A site is named by the metals about its O in the perfect film. The proton was relaxed from three starts on every O, and from more on the lower ones, with no anneal of the film. The hydride was relaxed in holes throughout the cell, and again about the lowest. A minimum or a hop wasn't kept if its atoms that move over 0.5 Å are 20 or more, and form a chain across the cell, and so join their own images. A glass can relax for good when it's disturbed. So at low or limiting minima the defect was undone and the film relaxed, and any gain of over 0.05 eV was added back there, and at each minimum that is nearer to that film than to the first. That test can miss a gain, so a low site may still owe some of its depth to one. It can also find a gain that a form hadn't taken, which puts that form too high. At −1, H was also searched throughout the cell as a hydroxyl beside two electrons that metals trap, mostly by drawing two metals together as the O between them made way. That search was at (¼, ¼, ¼), and passed over any form whose undoing left the glass itself lower. Each such form has its own correction for images. It had no hops, so how fast it arises is unknown. Hops between those minima were then tried in rounds, the likeliest to carry the flow first, by nudged elastic bands or from guessed saddles, and each saddle was converged and relaxed down both sides. It gets the lesser of their gains, and lies no lower than either. A converged elastic band also joins its own ends, at its top, and a low one that failed to was run longer, with twice the images. A band can step over a narrow saddle or a gain, or pass through a minimum or a hop that spans the cell, and so may join its ends too low. The search paired only minima whose O lie within 3.5 Å in the perfect film, and tried at most two hops between two O. But the film can shift two O together, so a last stage also allowed pairs whose O lie further apart, and any hop that was guessed to be low. It tried those that were likely to lower the way across, in up to six rounds. The long-range barrier is the top of the lowest way that was found from a site to its own periodic image, over the cell's lowest site, without the zero-point energy. The diffusivity D is that of one defect in equilibrium on the whole periodic network, as the mean of three axes. The search aims at the lowest way in any direction, so D is often that of one channel, which repeats from cell to cell. Rates are from harmonic transition-state theory with quantum modes and no thermal expansion, times Skodje and Truhlar's tunnelling factor for a parabolic barrier. A prefactor is one saddle's rate divided by exp(−barrier/kT), so it includes the zero-point energy, which the barrier leaves out. Every method's rate has r²SCAN's prefactor, in which any other mode within 15 cm⁻¹ of zero counts as 15. The modes are the whole cell's, at the search's settings. A site's share of the time includes its vibrations' free energy, and a rate from the lowest site counts only for that site's share. Only the sites and saddles that matter most were converged at 540 eV, and have their own hybrids and modes. The rest keep the search's energies, moved as those moved on average, though a hybrid can reorder them by a few tenths of an eV. A linear fit of ours, of the hybrids' energies to interatomic distances, then picked any further minima of charge +1 that a hybrid might put under the lowest, and up to three of those were converged too. One was passed over if it lay in another relaxed film, or if its own or a neighbour's undoing showed a gain in r²SCAN, or by that fit one of over half its depth in a hybrid. No value is the fit's. It also picked saddles to converge, where their assumed heights made a hybrid's way across seem too low or too high. A step's free energy is never taken as lower than that of either end. Where unconverged minima more than halved D in that way, the weightiest were converged too. A missed hop would make D too low, and a missed deeper site too high. A real film also has rarer and deeper sites than one cell, and other defects that trap, so fewer defects should move more slowly there. A formation energy has the Fermi level at the same method's conduction edge, with the atoms at rest, counts O from ½O₂ and H from ½H₂, and has Kumagai and Oba's correction for a charge's images, as the mean over the cell's converged structures at that charge. The level is the Fermi level at which the lowest forms that were found at the two charges tie, wherever they lie in the cell. It's counted from that edge, so one in the gap is negative. D at the edge is for the Fermi level at the conduction edge, if the proton freely becomes the cell's lowest hydride or, where that was searched, its lowest hydroxyl beside two trapped electrons, which are assumed not to move. It counts H's own three modes in each. A hydride can in fact hop, which may raise it by several decades where the (+1/−1) level is in the gap, while a lower form at −1 would lower it. In, Ga and Zn count as bonded to O within 2.65, 2.35 and 2.5 Å, and to H within 2.45, 2.2 and 2.25. A bond to O is broken or made if it passes that by 0.15 Å on both sides.", "film's_making": "The film is modelled by 7 cubic, periodic and stoichiometric cells of 174 atoms, with no surface and no hydrogen of their own. A learned potential cooled each from a melt, at 10 K/ps from 1,900 to 700 K, at no pressure. 1 more of this film's cells was dropped for beginning to crystallise. r²SCAN relaxed the cells to zero pressure, though a cube keeps a shear stress of about 1 GPa, and aged them: it put a vacancy (neutral, and +2) or a proton at each O, or a hydride beside each metal atom, relaxed, undid that and relaxed again, and kept any form that was over 0.04 eV lower with no O–O or metal–metal bond. A wider search can still find lower ones. A sputtered or ALD film isn't made so, and its structure may differ.", "known_errors": "In six cells of different compositions, r²SCAN's search went on with more starts at every O and about 70% more hops, but within its limits on which minima it pairs. That moved the barrier by at most 0.04 eV (3%), and D at 300 °C by at most 0.4 of a decade. An anneal by a learned potential, of 32 ps at up to 900 K, then led to a deeper site in two, by 0.12 and 0.18 eV (9 and 15% of the barrier, and about a decade in D), or in all six, by up to 0.5, if changes that span the cell count. In 14 cells the lowest site and the two weightiest saddles were converged again in a cell eight times as large, in r²SCAN at the lower cutoff and with no new search. The heights of 27 saddles moved by 0.12 eV (root mean square; 9% of the mean barrier), and by up to 0.3, while 1 didn't converge. None of those cells was of lowered density. Some of a site's depth in a hybrid may be a gain of the film's that r²SCAN lacks. The remaining tests were of single hops in such films. At the full cutoff and with opposite finite differences, 12 hops' r²SCAN prefactors moved by 0.08 of a decade (root mean square; 20%), but the harmonic approximation itself wasn't tested. At the same structures, 31 r²SCAN barriers differed in VASP by 0.05 eV (root mean square; 6%). Against the RPA at the same structures, 36 barriers of defects with H were on average 12% lower in r²SCAN, and 7 to 8% in HSE06 and DD-PBE0, while HISS's scattered by 12%. For 24 of bare vacancies, the root mean square difference was 5% in HSE06 and DD-PBE0, 10% in r²SCAN and 14% in HISS.", "lab_check": "For H⁺ in crystalline In₂O₃, HSE06's diffusivity at 450 °C was 6 times the measured one, within our bar of 30 times, but its activation energy was 44% (0.21 eV) too high, which misses our bar of 25%. In amorphous InGaZnO₄, HSE06's diffusivity (a geometric mean of eight cells) was off from four measured ones by a factor of 12 (from the logarithms' root mean square), within the bar of 30, being about 12 times too low at 100 °C and 19 times too high at 400. Its activation energy was 54% (0.44 eV) over the slope through those four, which misses the bar of 25%, and the other methods' were 46 to 68% over. The search was widened after the first comparison, in which HSE06 had a factor of 14 and 61%. The four are from one study, by way of a later paper's figure, of films rich in H whose ratio we took to be 1:1:1, and don't lie on one line: deuterium's slope up to 200 °C is 0.89 eV, and H's from 300 °C is 1.29. In crystalline ZnO, where we set no bar as measured slopes disagree, HSE06's diffusivity at 300 °C was about 85 times two measured ones, which traps may lower. Models of films' anneals and transistors' drift that were built on like calculations have missed their tests against measurements.", "cell": {"name": "cell 1", "atoms": "In48 Ga12 Zn12 O102", "side_Å": 13.16, "film's_density_g/cm³": 6.37, "defects_per_cm³": "4e+20"}, "search": "456 relaxations and 375 tried hops (15 of them in the last stage) gave 357 minima and 310 saddles that were kept. Of those, 7 sites and 17 tops were converged at 540 eV and kept, which in r²SCAN at 300 °C have 99% of the defect's time and 72% of the resistance. The main ones are given.", "lowest_sites": [{"site": "O 138 (In2Ga)", "hydrogen": [{"nearest_O_Å": 0.987, "next_O_Å": 1.77, "between_those_O_Å": 2.74, "nearest_O's_metals": "In at 2.13 Å (6 O), In at 2.21 Å (6 O)", "Bader_charge_e": 0.61}], "film's_change": {"furthest_move": "O by 0.33 Å"}, "over_the_lowest_eV": {"r²SCAN": 0.0, "HSE06": 0.0, "DD-PBE0": 0.0, "HISS": 0.0, "HSE06, relaxed": 0.0}, "share_of_the_defect's_time_in_r²SCAN": {"100 °C": "97%", "400 °C": "69%"}}, {"site": "O 138 (In2Ga)", "hydrogen": [{"nearest_O_Å": 0.99, "next_O_Å": 1.75, "between_those_O_Å": 2.73, "nearest_O's_metals": "In at 2.13 Å (6 O), In at 2.22 Å (6 O)", "Bader_charge_e": 0.61}], "film's_change": {"furthest_move": "In by 1.14 Å", "move_over_0.5_Å": "1 In and 1 O", "bonds_broken": "2 In–O", "bonds_made": "2 In–O"}, "over_the_lowest_eV": {"r²SCAN": 0.15, "HSE06": 0.16, "DD-PBE0": 0.16, "HISS": 0.16, "HSE06, relaxed": 0.17}, "share_of_the_defect's_time_in_r²SCAN": {"100 °C": "2%", "400 °C": "11%"}}], "lowest_way_across_in_r²SCAN": {"steps": 24, "sites": "O 168 (In4), O 106 (In3), O 143 (In3), O 117 (In3), O 87 (In2Zn), O 76 (In2Zn2), O 121 (InZn3), O 88 (In2Ga), O 112 (In3), O 84 (In3), O 101 (In3), O 150 (In4), O 168 (In4)"}, "limiting_steps": [{"step": "the proton turns on its O", "top": "a saddle", "sites": ["In4"], "H_moves_Å": 1.92, "film's_change": {"furthest_move": "O by 0.57 Å", "move_over_0.5_Å": "1 O"}, "hydrogen": [{"nearest_O_Å": 0.967, "next_O_Å": 2.01, "between_those_O_Å": 2.68, "nearest_O's_metals": "In at 2.19 Å (6 O), In at 2.22 Å (5 O), In at 2.39 Å (6 O)", "Bader_charge_e": 0.55}], "atoms_within_3.5_Å_of_the_moving_H_xyz": "H 0.00 0.00 0.00; O 0.74 0.58 -0.23; O -1.93 0.39 -0.38; In -1.44 -0.11 1.69; In 1.39 -0.95 -1.67; O -0.77 -2.12 0.93; In -0.95 2.14 -0.89; O -0.56 -1.47 -2.18; O 2.00 -1.97 0.22; O -1.18 2.07 1.64; In 1.71 2.18 0.94; In -1.65 -2.60 -0.84; O -0.29 1.72 -2.85; O -0.26 -0.51 3.37; O 2.76 0.64 1.94; O 0.67 3.36 -0.38", "imaginary_wavenumber_cm⁻¹": 391, "over_the_lowest_site_eV": {"r²SCAN": 1.47, "HSE06": 1.55, "DD-PBE0": 1.56, "HISS": 1.72, "HSE06, relaxed": 1.54}, "prefactor_from_r²SCAN's_lowest_site_THz": {"100 °C": 35.0, "200 °C": 33.0, "300 °C": 33.0, "400 °C": 33.0}, "share_of_the_network's_resistance_in_r²SCAN": {"100 °C": "42%", "400 °C": "19%"}}, {"step": "the proton moves to another O", "top": "a saddle", "sites": ["In3", "In4"], "H_moves_Å": 1.6, "film's_change": {"furthest_move": "In by 0.58 Å", "move_over_0.5_Å": "1 In", "bonds_broken": "1 In–O"}, "hydrogen": [{"nearest_O_Å": 1.103, "next_O_Å": 1.35, "between_those_O_Å": 2.4, "nearest_O's_metals": "In at 2.21 Å (6 O), In at 2.23 Å (6 O), In at 2.27 Å (6 O), In at 2.47 Å (5 O)", "Bader_charge_e": 0.6}], "atoms_within_3.5_Å_of_the_moving_H_xyz": "H 0.00 0.00 0.00; O 1.08 -0.04 -0.19; O -1.22 -0.51 0.30; In 0.37 -2.10 0.18; O -0.09 2.36 -0.50; In 0.57 1.07 -2.10; In 1.67 0.46 1.90; In -1.81 1.67 0.89; In -2.24 -0.97 -1.41; O 0.79 -1.49 2.29; O -0.69 1.14 2.67; O -1.24 0.28 -2.73; O -0.29 -2.32 -1.92; O 2.18 -0.42 -2.68", "imaginary_wavenumber_cm⁻¹": 222, "over_the_lowest_site_eV": {"r²SCAN": 1.59, "HSE06": 1.82, "DD-PBE0": 1.85, "HISS": 2.19}, "prefactor_from_r²SCAN's_lowest_site_THz": {"100 °C": 1100.0, "200 °C": 540.0, "300 °C": 350.0, "400 °C": 260.0}, "share_of_the_network's_resistance_in_r²SCAN": {"100 °C": "27%", "400 °C": "22%"}, "notes": ["Here, a run in relaxed HSE06 failed."]}, {"step": "the proton turns on its O", "top": "a saddle", "sites": ["In3"], "H_moves_Å": 2.43, "film's_change": {"furthest_move": "O by 0.46 Å"}, "hydrogen": [{"nearest_O_Å": 0.959, "next_O_Å": 2.33, "between_those_O_Å": 3.0, "nearest_O's_metals": "In at 2.04 Å (5 O), In at 2.09 Å (6 O)", "Bader_charge_e": 0.54}], "atoms_within_3.5_Å_of_the_moving_H_xyz": "H 0.00 0.00 0.00; O -0.07 0.77 -0.57; In 1.09 0.17 1.93; O -0.96 -0.27 2.11; In -1.85 0.31 -1.46; O -1.50 -1.75 -0.94; O 1.24 -1.92 1.08; In 0.43 -2.47 -0.72; O 2.52 0.78 0.41; In 1.21 2.42 -0.54; O 1.53 -1.24 -1.94; O 0.82 2.36 1.78; O -2.75 1.39 0.05", "imaginary_wavenumber_cm⁻¹": 608, "over_the_lowest_site_eV": {"r²SCAN": 1.31, "HSE06": 1.34, "DD-PBE0": 1.35, "HISS": 1.41, "HSE06, relaxed": 1.35}, "prefactor_from_r²SCAN's_lowest_site_THz": {"100 °C": 11.0, "200 °C": 12.0, "300 °C": 12.0, "400 °C": 12.0}, "share_of_the_network's_resistance_in_r²SCAN": {"100 °C": "2%", "400 °C": "7%"}}, {"step": "the proton turns on its O", "top": "a saddle", "sites": ["In4"], "H_moves_Å": 1.23, "film's_change": {"furthest_move": "O by 0.32 Å"}, "hydrogen": [{"nearest_O_Å": 0.984, "next_O_Å": 1.9, "between_those_O_Å": 2.65, "nearest_O's_metals": "In at 2.17 Å (6 O), In at 2.21 Å (5 O), In at 2.26 Å (5 O)", "Bader_charge_e": 0.59}], "atoms_within_3.5_Å_of_the_moving_H_xyz": "H 0.00 0.00 0.00; O -0.49 0.71 0.47; O 0.53 -1.73 0.56; In -1.53 -0.98 1.33; In 1.34 1.95 0.49; O -1.72 -1.71 -0.76; O 2.62 0.36 0.49; In 0.30 -2.39 -1.38; In -1.81 2.41 -0.25; O 0.09 2.89 -0.99; In 2.43 -1.48 1.40; O -0.79 -0.32 3.16; O -3.03 0.83 -0.95; In -2.36 -0.54 -2.47", "imaginary_wavenumber_cm⁻¹": 145, "over_the_lowest_site_eV": {"r²SCAN": 1.39, "HSE06": 1.58, "DD-PBE0": 1.59, "HISS": 1.83, "HSE06, relaxed": 1.6}, "prefactor_from_r²SCAN's_lowest_site_THz": {"100 °C": 160.0, "200 °C": 130.0, "300 °C": 120.0, "400 °C": 110.0}, "share_of_the_network's_resistance_in_r²SCAN": {"100 °C": "2%", "400 °C": "6%"}, "sets_the_barrier_in": ["HSE06, relaxed"]}, {"step": "the proton moves to another O", "top": "a saddle", "sites": ["In4", "In4"], "H_moves_Å": 1.73, "film's_change": {"furthest_move": "O by 0.47 Å", "bonds_broken": "1 In–O", "bonds_made": "2 In–O"}, "hydrogen": [{"nearest_O_Å": 1.157, "next_O_Å": 1.29, "between_those_O_Å": 2.42, "nearest_O's_metals": "In at 2.09 Å (5 O), In at 2.22 Å (5 O), In at 2.33 Å (5 O)", "Bader_charge_e": 0.6}], "atoms_within_3.5_Å_of_the_moving_H_xyz": "H 0.00 0.00 0.00; O 0.88 0.16 0.74; O -1.10 0.18 -0.65; In -0.19 2.12 0.08; In 0.60 -1.77 1.49; O 0.11 -2.38 -0.57; In -0.59 -1.20 -2.28; O 1.73 2.23 -0.78; In -2.99 -0.48 0.54; In 2.89 1.08 0.60; O -0.32 2.40 2.16; O 0.60 0.28 -3.18; O -2.03 -0.93 2.40", "imaginary_wavenumber_cm⁻¹": 796, "over_the_lowest_site_eV": {"r²SCAN": 1.55, "HSE06": 1.72, "DD-PBE0": 1.74, "HISS": 2.0, "HSE06, relaxed": 1.57}, "prefactor_from_r²SCAN's_lowest_site_THz": {"100 °C": 51000.0, "200 °C": 20000.0, "300 °C": 11000.0, "400 °C": 7800.0}, "share_of_the_network's_resistance_in_r²SCAN": {"100 °C": "1%", "400 °C": "4%"}, "sets_the_barrier_in": ["r²SCAN"]}, {"step": "the proton turns on its O", "top": "a saddle", "sites": ["In2Zn"], "H_moves_Å": 2.66, "film's_change": {"furthest_move": "O by 0.64 Å", "move_over_0.5_Å": "1 O"}, "hydrogen": [{"nearest_O_Å": 0.961, "next_O_Å": 2.64, "between_those_O_Å": 3.28, "nearest_O's_metals": "In at 2.12 Å (5 O), In at 2.13 Å (4 O)", "Bader_charge_e": 0.53}], "atoms_within_3.5_Å_of_the_moving_H_xyz": "H 0.00 0.00 0.00; O 0.19 0.64 -0.69; Zn -0.12 -1.75 1.38; In 2.24 0.54 -1.19; In -1.19 2.26 -0.56; O 0.54 -2.58 -0.19; O -1.51 2.00 1.41; O 1.09 -0.91 2.55; Zn -2.22 0.39 2.10; O 3.07 -0.76 0.30; O -1.85 -1.51 2.11; O 1.85 2.02 1.79; O -0.42 -0.76 -3.19; Zn 0.09 2.18 2.48", "imaginary_wavenumber_cm⁻¹": 464, "over_the_lowest_site_eV": {"r²SCAN": 1.62, "HSE06": 1.68, "DD-PBE0": 1.69, "HISS": 1.78, "HSE06, relaxed": 1.68}, "prefactor_from_r²SCAN's_lowest_site_THz": {"100 °C": 13.0, "200 °C": 13.0, "300 °C": 13.0, "400 °C": 13.0}, "share_of_the_network's_resistance_in_r²SCAN": {"100 °C": "0%", "400 °C": "2%"}, "sets_the_barrier_in": ["HSE06", "DD-PBE0", "HISS"]}], "long-range_barrier_eV": {"r²SCAN": 1.55, "HSE06": 1.69, "DD-PBE0": 1.69, "HISS": 1.78, "HSE06, relaxed": 1.6}, "its_range_across_methods": {"eV": 0.23, "percent_of_their_mean": 14}, "that_barrier_plus_the_lowest_site's_formation_energy_eV": {"r²SCAN": -0.2, "HSE06": 0.02, "DD-PBE0": 0.34, "HISS": 0.34, "HSE06, relaxed": -0.01}, "level_(+1/−1)_between_the_lowest_forms,_with_H⁻_alone_at_−1,_from_the_conduction_edge_eV": {"r²SCAN": 1.48, "HSE06": 1.37, "DD-PBE0": 1.04, "HISS": 1.04, "HSE06, relaxed": 1.27}, "that_level_with_the_lower_of_H⁻_and_a_hydroxyl_beside_two_trapped_electrons_eV": {"r²SCAN": 1.09, "HSE06": 0.97, "DD-PBE0": 0.66, "HISS": 0.8, "HSE06, relaxed": 0.92}, "methods_agree_on_that_one's_sign": true, "note_on_it": "In r²SCAN it rests on a shallow trap, whose electrons the band may take in a larger cell.", "diffusivity": {"100 °C": {"log10_of_D_in_cm²/s": {"r²SCAN": -20.2, "HSE06": -21.7, "DD-PBE0": -21.9, "HISS": -24.5, "HSE06, relaxed": -21.7}, "range_in_decades": 4.3, "log10_of_D_at_the_edge": "the same", "proton's_over_deuteron's_in_r²SCAN": 1.7}, "200 °C": {"log10_of_D_in_cm²/s": {"r²SCAN": -16.1, "HSE06": -17.3, "DD-PBE0": -17.4, "HISS": -19.4, "HSE06, relaxed": -17.3}, "range_in_decades": 3.3, "log10_of_D_at_the_edge": "the same", "proton's_over_deuteron's_in_r²SCAN": 1.5}, "300 °C": {"log10_of_D_in_cm²/s": {"r²SCAN": -13.5, "HSE06": -14.4, "DD-PBE0": -14.6, "HISS": -16.1, "HSE06, relaxed": -14.4}, "range_in_decades": 2.7, "log10_of_D_at_the_edge": "the same", "proton's_over_deuteron's_in_r²SCAN": 1.4}, "400 °C": {"log10_of_D_in_cm²/s": {"r²SCAN": -11.6, "HSE06": -12.4, "DD-PBE0": -12.5, "HISS": -13.8, "HSE06, relaxed": -12.4}, "range_in_decades": 2.2, "log10_of_D_at_the_edge": "the same", "proton's_over_deuteron's_in_r²SCAN": 1.4}}, "Arrhenius_fit_of_D": {"activation_energy_eV": {"r²SCAN": 1.43, "HSE06": 1.54, "DD-PBE0": 1.56, "HISS": 1.77, "HSE06, relaxed": 1.55}, "log10_of_D0_in_cm²/s": {"r²SCAN": -0.9, "HSE06": -0.9, "DD-PBE0": -0.9, "HISS": -0.6, "HSE06, relaxed": -0.8}}, "notes": ["The defect was undone at 68 minima of charge +1, and the film gained under 0.05 eV at each.", "At 3 of the converged sites and tops the run in relaxed HSE06 failed or moved away, so the HSE06 single point stands in, plus the others' mean change on relaxing."], "run_times": ["rough r²SCAN relaxations of a search, in our DFT code, 24 runs (174 atoms): 28 to 117 s each on 8 vCPUs (AMD EPYC, Intel Xeon).", "rough r²SCAN searches for saddles, from guesses or nudged elastic bands, with their descents, in our DFT code, 116 runs (175 atoms): 29 to 156 s each on one H200.", "rough r²SCAN relaxations of a search, in our DFT code, 48 runs (174 atoms): 7 to 22 s each on one H200.", "rough r²SCAN searches for saddles, from guesses or nudged elastic bands, with their descents, in our DFT code, 4 runs (175 atoms): 51 to 92 s each on one H100.", "rough r²SCAN relaxations of a search, in our DFT code, 2 runs (174 atoms): 10 to 20 s each on one H100.", "rough r²SCAN searches for saddles, from guesses or nudged elastic bands, with their descents, in our DFT code, 15 runs (175 atoms): 83 to 1,009 s each on 8 vCPUs (AMD EPYC, Intel Xeon).", "rough r²SCAN nudged elastic bands with twice the images, and their saddles and descents, in our DFT code (175 atoms): 854 s on 8 vCPUs (AMD EPYC).", "r²SCAN relaxation and single point, in our DFT code, 6 runs (175 atoms): 13 to 20 s each on one H200.", "single points in HSE06, DD-PBE0, HISS, with the search for lower states, in our DFT code, 17 runs (175 atoms): 42 to 57 s each on one H200.", "HSE06 relaxation and single point, in our DFT code, 6 runs (175 atoms): 21 to 32 s each on one H200.", "the whole cell's rough r²SCAN force constants, by finite differences, in our DFT code, 17 runs (175 atoms): 141 to 177 s each on one H200.", "r²SCAN saddle search and single point, in our DFT code, 11 runs (175 atoms): 14 to 19 s each on one H200.", "HSE06 saddle search and single point, in our DFT code, 6 runs (175 atoms): 34 to 69 s each on one H100.", "HSE06 saddle search and single point, in our DFT code, 9 runs (175 atoms): 33 to 44 s each on one H200.", "the molecule H₂ in each method, in our DFT code (2 atoms): 136 s on one H200.", "r²SCAN relaxation and single point, in our DFT code, 2 runs (175 atoms): 204 to 280 s each on 8 vCPUs (AMD EPYC).", "single points in HSE06, DD-PBE0, HISS, with the search for lower states, in our DFT code, 7 runs (175 atoms): 44 to 77 s each on one H100.", "HSE06 relaxation and single point, in our DFT code, 2 runs (175 atoms): 30 to 34 s each on one H100.", "the whole cell's rough r²SCAN force constants, by finite differences, in our DFT code, 6 runs (175 atoms): 143 to 213 s each on one H100.", "r²SCAN saddle search and single point, in our DFT code, 5 runs (175 atoms): 334 to 531 s each on 8 vCPUs (AMD EPYC, Intel Xeon)."]}